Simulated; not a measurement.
{"formula": "TaV(PO4)3", "space_group": "R3c", "property": "orbital make-up of the electronic states", "method": {"name": "r²SCAN+U (U = 1 eV on V), with Löwdin's projections of the states", "program": "our DFT code", "known_error": "In our tests on eleven compounds of Cr to Ni, VASP's U, which acts on other orbitals than our DFT code's, gave the d states 1 to 9 points more of the valence edge, in one made the lowest empty state another band's, and moved the d states' centre up by up to 0.4 eV and the anion's p down by up to 0.6 in the five where those were compared, while another choice of orbitals often changes a share by 10 to 60% of itself."}, "notes": ["Our DFT code projects the states on free atoms' orbitals, made orthogonal by Löwdin's method, and our own script averages over energy, so counts and shares are approximate.", "A shell's centre is the mean energy of the middle 80% of its filled states, over all its element's atoms, and its marks are the means around their 10% and 90% points. Its count includes its share of the bonds, so a formally empty shell has one too.", "What a shell has below the lowest energy that is counted, as in the 2s bands of N, O and F, is left out, so its count can be short.", "Energies are from the valence-band top, and states are counted down to −12 eV. A shell may have gaps between its marks, so its centre is a mean and needn't be a level. Weight in a distant band can pull a mark far out, and the centre too.", "The U lowers the filled states of the shell that it acts on and raises the empty ones, so these figures depend on its size.", "The shares of the highest filled and the lowest empty state are means over any states that are degenerate with them. Those within 0.3 eV can differ, since a flatter band nearby can outweigh that state.", "The rest of the states lies in shells that aren't named, such as most elements' outer s, or in no orbital, as between the atoms. Most metals' empty p shells aren't projected on, so their neighbours' counts and shares take in part of that weight.", "These states are calculated without spin–orbit coupling, which would split Ta 5d.", "The remaining notes are on the crystal's structure and ground state.", "r²SCAN+U can choose the wrong magnetic order, or give one to a crystal that really has none.", "A U can give moments to a compound with one d electron that really has none, as it does the metal SrVO₃, and VO₂, whose ions really pair."], "caution": "The crystal's structure or ground state is in some doubt; see the notes after the results.", "values": {"filled_shells": {"Ta 5d": {"electrons_per_atom": 2.3, "centre_eV": -5.96, "lower_mark_eV": -9.8, "upper_mark_eV": -3.1}, "V 3d": {"electrons_per_atom": 2.9, "centre_eV": -3.92, "lower_mark_eV": -7.7, "upper_mark_eV": -0.2}, "P 3p": {"electrons_per_atom": 1.0, "centre_eV": -6.41, "lower_mark_eV": -8.0, "upper_mark_eV": -3.3}, "O 2p": {"electrons_per_atom": 5.0, "centre_eV": -4.15, "lower_mark_eV": -7.9, "upper_mark_eV": -1.7}}, "shares_within_0.3_eV_of_the_valence_band_top_percent": {"V 3d": 61, "O 2p": 35, "P 3p": 2, "Ta 5d": 1, "the rest": 3}, "shares_within_0.3_eV_of_the_conduction_band_bottom_percent": {"V 3d": 74, "O 2p": 20, "P 3p": 2, "Ta 5d": 1, "the rest": 3}, "shares_of_the_highest_filled_state_percent": {"V 3d": 58, "O 2p": 39, "P 3p": 1, "the rest": 2}, "shares_of_the_lowest_empty_state_percent": {"V 3d": 78, "O 2p": 16, "P 3p": 3, "the rest": 3}, "other_spins_edge_below_the_valence_band_top_eV": 1.12, "other_spins_edge_above_the_conduction_band_bottom_eV": 0.83, "top_and_bottom_have_opposite_spins": false}, "structure": {"cell": {"a": 8.6, "c": 21.62}, "sites": [["Ta", "6a", 0, 0, -0.0014], ["V", "6a", 0, 0, 0.2181], ["P", "18b", 0.0561, 0.3777, 0.2775], ["O", "18b", 0.0201, 0.1931, 0.5531], ["O", "18b", 0.0357, 0.1933, 0.27], ["O", "18b", 0.1565, 0.4661, 0.6166], ["O", "18b", 0.1657, 0.467, 0.335]], "relaxed_in": "r²SCAN+U (U = 1 eV on V)", "starting_structure": "a guess, made by putting other elements into another crystal's structure, and relaxing or resizing it with learned potentials"}, "ground_state": {"method": "r²SCAN+U", "program": "our DFT code", "energy_above_hull_meV_per_atom": 0, "magnetic_order": "ferromagnetic", "kind_of_order_is_decided_in_this_method": false}, "notes_on_the_results": {"notes": ["The remaining notes are on the crystal's structure and ground state.", "The magnetic order is undecided, since the lowest states are too close to rank with confidence.", "The gap depends on the order: in r²SCAN+U and on the same k-points, another state, with opposed spins and no net moment, has a gap that is 0.15 eV wider.", "The electrons with a U may settle in several states, and this is the lowest that a search found in this cell."]}, "run_times": {"this_property": ["Our DFT code, r²SCAN+U single point with density of states (34 atoms, 4×4×4 k-mesh, 8×8×8 k-mesh for the density of states, spin-polarised): 2.6 min on 16 vCPUs (AMD EPYC)."]}}